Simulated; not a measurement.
{"property": "hyperfine couplings of a paramagnetic defect, as ESR and ENDOR would see them", "host": "α-quartz SiO₂", "formula": "SiO2", "defect": "Re on a site of Si", "symbol": "Re_Si", "charge": 2, "spin_S": "1/2", "method": "Every coupling is calculated by DFT, and not measured, in the plane-wave PAW program VASP 6.6.1 (a patched build), with the tensors as in Szász, Hornos, Marsman and Gali (Phys. Rev. B 88, 075202). Each is under its method's name: the screened hybrid HSE06; DD-PBE0, an unscreened hybrid with a share of 1/ε∞ = 0.417 of exact exchange (with ε∞ from r²SCAN in our DFT code); the meta-GGA r²SCAN; or the GGA PBEsol. With less exact exchange a trapped carrier tends to spread further. The cell has 144 sites, on r²SCAN's lattice from our DFT code, with the Γ point alone, a cutoff of 400 eV and the PAW files O, Re_pv and Si_GW. The starting structure and the spin came from an earlier search over sites, shapes and spins, in r²SCAN and HSE06 in our DFT code. HSE06 relaxed it at that spin, aiming at forces under 0.05 eV/Å. Each method was then made self-consistent at that one structure and spin, from HSE06's orbitals. The contact term includes VASP's perturbative term for the core's polarisation at O and Re, which VASP finds with a GGA's potential in every method. It leaves out the frozen core's polarisation at Si. No quadrupole coupling is given for Re, as the field gradient there depends too much on the PAW file or on spin–orbit coupling. The calculation is scalar-relativistic, with no spin–orbit coupling, and so has no g shift and no orbital term. It has no vibrations either. Nuclear spins, moments and abundances are from EasySpin's table, after Stone (IAEA INDC(NDS)-0658 and 0650).", "lab_check": "For transition-metal guests' own nuclei, the method missed its check against 28 measured couplings: HSE06's median error in a coupling's size was 39%, with 8 within 30%. DD-PBE0's was 39%, r²SCAN's 51% and PBEsol's 48%. Even the 16 d³ and d⁵ ions of V to Fe, which have little orbital moment, were all too small in size in HSE06, by 30 to 57%. The 5 d⁷ and d⁸ ions of Co, Ni and Cu, whose orbital term is left out, were all too large, by 15 to 216%. For nuclei other than transition-metal guests' own, the method passed its check against 73 measured couplings of 45 centres: HSE06's median error in a coupling's size was 7%, with 65 within 30%. DD-PBE0's was 7%, r²SCAN's 10% and PBEsol's 19%. HSE06's median error in 16 measured quadrupole couplings' sizes was 8%, and 58 of 71 centres had the point group of their source's model. Signs weren't checked, and many of the measured values were read from abstracts or from others' tables. Another 8 measured centres have no finished calculation.", "known_error": "In tests in HSE06 on a few centres, the largest coupling of the atom with the most spin changed by up to 7% in a cell twice as large (5 centres, in SiC, AlN, Si₃N₄ and HfO₂), by up to 3% with a higher cutoff and finer grids (9 centres), and by under 1% when relaxed further (10). In the first two of those tests, weaker couplings changed by up to 11% and 6%. All of those were at the Γ point. For five more centres in smaller cells of InGaZnO₄, In₂O₃ and ZnO, three of them at a mean-value point, the higher cutoff and finer grids changed none by over 4%. In narrower gaps the spin reaches further, and the errors are larger: for Se⁺ in Si, in PBEsol, 512 sites on a mesh changed the nearest Si's coupling by about 20%, and a weaker one by over a factor of two. Each PAW file was tested on a few small radicals or free ions, against all-electron X2C in PySCF in the same functional, with the coupling's operator by our own code. Each isotope below has VASP's error in a for the worst test with s-like spin, and for the worst with pure p or d spin, whose a comes from polarisation alone, where there was such a test. Those errors are percentages of the all-electron HSE06 value, and a positive one lies on the side away from zero. With p or d spin, much of r²SCAN's and PBEsol's difference from HSE06 in a is this error in the core's treatment, so b and the atoms' spins compare the functionals more fairly. The field gradients weren't tested in that way. Quadrupole couplings of B, Zn, Ga, Ge and In may be somewhat off. Searching 47 defects again, with three times the random moves, found a state that was over 0.1 eV lower at 5 of their 154 stable charges (3%), all in oxides.", "definitions": "Couplings are for H = S·A·I, with the state's whole spin S, and include the sign of the isotope's magnetic moment. The isotropic part a is the contact term. The axial part b is half of the dipolar principal value of largest size, so an axial tensor has a + 2b along its axis and a − b across it. At g = 2, 28.0 MHz splits a line by 1 mT. Vzz is the electric field gradient's principal value of largest size, and η is |Vxx − Vyy|/|Vzz|. In the methods other than HSE06, b and Vzz are from the principal values whose axes lie nearest to HSE06's. An atom's spin is the net spin, in electrons, of all the space that is nearer to it than to any other atom, so a vacancy's is shared among its neighbours. The parts by angular momentum are those within its PAW sphere, which misses much of a diffuse orbital and can take in some of a neighbour's. Places are in Å from the defect's middle. They and the axes are in the Cartesian frame of the primitive cell below. A small v is a vacancy.", "notes": ["Spin lies in the d shell of Re. Except in high-spin d⁵ and octahedral d³, the missing orbital term can change its couplings by up to a factor of three, or even their sign.", "No a is given for Re. ", "Re's b may be too large, through its PAW file."], "structure_in_HSE06": {"in_words": "One Re lies on a 4-fold site of Si, with 4 O at 1.77 Å.", "atoms_as_element_x_y_z_spin": ["Re 0.00 0.00 0.00 0.65", "O 1.44 0.44 0.92 0.09", "O -0.35 1.46 -0.93 0.09", "O -1.09 -0.65 1.24 0.07", "O -0.02 -1.28 -1.23 0.07"]}, "spin_on_all_atoms_by_element": {"HSE06": {"O": 0.33, "Re": 0.66, "Si": 0.01}, "DD-PBE0": {"O": 0.31, "Re": 0.68, "Si": 0.01}, "r²SCAN": {"O": 0.35, "Re": 0.64, "Si": 0.01}, "PBEsol": {"O": 0.37, "Re": 0.61, "Si": 0.02}}, "isotopes": {"¹⁸⁷Re": {"I": "5/2", "γ/2π_MHz/T": 9.817, "Q_barn": 2.07, "natural_abundance_percent": 62.6, "tests_on_radicals": {"with pure d spin": {"all_electron_a_in_HSE06_MHz": -1908, "VASP's_error_percent": {"HSE06": -3, "r²SCAN": 2, "PBEsol": 18}}}}, "¹⁷O": {"I": "5/2", "γ/2π_MHz/T": -5.774, "Q_barn": -0.0256, "natural_abundance_percent": 0.038, "tests_on_radicals": {"with s-like spin": {"all_electron_a_in_HSE06_MHz": -275, "VASP's_error_percent": {"HSE06": 3, "r²SCAN": 15, "PBEsol": 6}}, "with pure p spin": {"all_electron_a_in_HSE06_MHz": -58.8, "VASP's_error_percent": {"HSE06": 5, "r²SCAN": 69, "PBEsol": 19}}, "VASP's_error_in_b_in_HSE06_percent": 2}}, "²⁹Si": {"I": "1/2", "γ/2π_MHz/T": -8.465, "natural_abundance_percent": 4.6832, "tests_on_radicals": {"with s-like spin": {"all_electron_a_in_HSE06_MHz": -416, "VASP's_error_percent": {"HSE06": 1, "r²SCAN": -5, "PBEsol": 2}}, "with pure p spin": {"all_electron_a_in_HSE06_MHz": -145, "VASP's_error_percent": {"HSE06": 3, "r²SCAN": -15, "PBEsol": 8}}, "VASP's_error_in_b_in_HSE06_percent": -1}}}, "about_the_shells": "No symmetry was imposed on the runs. The approximate point group has those of the crystal's operations that keep the nearby atoms within 0.07 Å (0.2 Å in a flexible network, if its bonds match), and the main spins and their couplings within 15%, in HSE06 or on a mesh if one was run. Spins and tensors are averaged over it, since the supercell and its k-point often have less symmetry than the defect. Where they split like nuclei by more than that, the group found is too low. A shell is the nuclei of one element that lie about as far from the defect's middle and whose principal values match within about 5% of the largest, by symmetry or by chance. Its values are their mean, and its place, neighbours and axis are those of one of them. Only the defect's own atoms, those with the most spin and the most strongly coupled are given, and none that lies nearly as close to the defect's image in the next cell. The values are for one frozen structure, whose spin can be gathered on fewer atoms than ESR finds. A real centre that hops or tunnels between like distortions shows their average, and one on another of the host's sites may differ.", "approximate_point_group": "C2", "shells": [{"nucleus": "¹⁸⁷Re", "count": 1, "role": "the defect's own and the one with the most spin in HSE06", "place_Å": "0.00 0.00 0.00", "neighbours": "4 O at 1.77 Å", "spin_on_each_atom": {"HSE06": 0.655, "DD-PBE0": 0.677, "r²SCAN": 0.637, "PBEsol": 0.612}, "spin_in_its_sphere_in_HSE06": {"s": 0.014, "p": -0.004, "d": 0.653}, "axial_b_MHz": {"HSE06": 190, "DD-PBE0": 188, "r²SCAN": 163, "PBEsol": 194}, "axis_of_b_in_HSE06": "0.85 -0.49 -0.17"}, {"nucleus": "¹⁷O", "count": 2, "place_Å": "-0.35 1.46 -0.93", "from_the_nearest_atom_with_the_most_spin_Å": 1.77, "neighbours": "1 Si at 1.73 Å and 1 Re at 1.77 Å", "spin_on_each_atom": {"HSE06": 0.095, "DD-PBE0": 0.091, "r²SCAN": 0.098, "PBEsol": 0.101}, "spin_in_its_sphere_in_HSE06": {"s": 0.001, "p": 0.069}, "isotropic_a_MHz": {"HSE06": -6.65, "DD-PBE0": -9.37, "r²SCAN": -12.5, "PBEsol": -2.3}, "core's_part_of_a_in_HSE06_MHz": 12.6, "axial_b_MHz": {"HSE06": -18.3, "DD-PBE0": -18.8, "r²SCAN": -18.2, "PBEsol": -17.0}, "principal_values_in_HSE06_MHz": [-43.3, 12.6, 10.7], "axis_of_b_in_HSE06": "0.85 0.00 -0.53", "quadrupole_coupling_eQVzz/h_MHz": {"HSE06": -4.5, "DD-PBE0": -4.69, "r²SCAN": -4.35, "PBEsol": -4.12}, "η_in_HSE06": 0.51}, {"nucleus": "¹⁷O", "count": 2, "place_Å": "-0.02 -1.28 -1.23", "from_the_nearest_atom_with_the_most_spin_Å": 1.77, "neighbours": "1 Si at 1.72 Å and 1 Re at 1.77 Å", "spin_on_each_atom": {"HSE06": 0.066, "DD-PBE0": 0.061, "r²SCAN": 0.07, "PBEsol": 0.074}, "spin_in_its_sphere_in_HSE06": {"s": 0.001, "p": 0.041}, "isotropic_a_MHz": {"HSE06": -3.31, "DD-PBE0": -4.43, "r²SCAN": -7.81, "PBEsol": -1.16}, "core's_part_of_a_in_HSE06_MHz": 7.61, "axial_b_MHz": {"HSE06": -13.7, "DD-PBE0": -14.1, "r²SCAN": -13.5, "PBEsol": -12.6}, "principal_values_in_HSE06_MHz": [-30.7, 12.2, 8.54], "axis_of_b_in_HSE06": "0.98 0.06 0.17", "quadrupole_coupling_eQVzz/h_MHz": {"HSE06": -4.17, "DD-PBE0": -4.37, "r²SCAN": -3.99, "PBEsol": -3.79}, "η_in_HSE06": 0.27}, {"nucleus": "²⁹Si", "count": 2, "place_Å": "1.06 -2.45 -1.89", "from_the_nearest_atom_with_the_most_spin_Å": 3.27, "neighbours": "4 O at 1.58 to 1.72 Å", "spin_on_each_atom": {"HSE06": 0.004, "DD-PBE0": 0.004, "r²SCAN": 0.004, "PBEsol": 0.005}, "spin_in_its_sphere_in_HSE06": {"s": 0.001, "p": 0.003, "d": 0.001}, "isotropic_a_MHz": {"HSE06": -11.2, "DD-PBE0": -10.3, "r²SCAN": -12.0, "PBEsol": -13.1}, "axial_b_MHz": {"HSE06": -1.5, "DD-PBE0": -1.44, "r²SCAN": -1.51, "PBEsol": -1.58}, "principal_values_in_HSE06_MHz": [-14.2, -9.7, -9.67], "axis_of_b_in_HSE06": "-0.40 0.76 0.51"}, {"nucleus": "²⁹Si", "count": 2, "place_Å": "-1.58 2.08 -1.98", "from_the_nearest_atom_with_the_most_spin_Å": 3.28, "neighbours": "4 O at 1.58 to 1.73 Å", "spin_on_each_atom": {"HSE06": 0.003, "DD-PBE0": 0.002, "r²SCAN": 0.003, "PBEsol": 0.003}, "spin_in_its_sphere_in_HSE06": {"p": 0.001, "d": 0.001}, "isotropic_a_MHz": {"HSE06": -4.7, "DD-PBE0": -3.99, "r²SCAN": -4.72, "PBEsol": -5.99}, "axial_b_MHz": {"HSE06": -1.01, "DD-PBE0": -0.96, "r²SCAN": -1.01, "PBEsol": -1.09}, "principal_values_in_HSE06_MHz": [-6.72, -3.72, -3.64], "axis_of_b_in_HSE06": "0.44 -0.48 0.76"}, {"nucleus": "¹⁷O", "count": 2, "place_Å": "-2.42 3.09 -1.10", "from_the_nearest_atom_with_the_most_spin_Å": 4.08, "neighbours": "2 Si at 1.58 to 1.63 Å", "spin_on_each_atom": {"HSE06": 0.003, "DD-PBE0": 0.002, "r²SCAN": 0.003, "PBEsol": 0.004}, "spin_in_its_sphere_in_HSE06": {"p": 0.002}, "isotropic_a_MHz": {"HSE06": -0.74, "DD-PBE0": -0.74, "r²SCAN": -0.94, "PBEsol": -0.71}, "core's_part_of_a_in_HSE06_MHz": 0.43, "axial_b_MHz": {"HSE06": -0.72, "DD-PBE0": -0.63, "r²SCAN": -0.79, "PBEsol": -0.88}, "principal_values_in_HSE06_MHz": [-2.17, -0.04, -0.01], "axis_of_b_in_HSE06": "0.68 -0.65 0.34", "quadrupole_coupling_eQVzz/h_MHz": {"HSE06": -5.59, "DD-PBE0": -5.69, "r²SCAN": -5.32, "PBEsol": -5.29}, "η_in_HSE06": 0.16}], "agreement_between_methods": {"about": "Each is against HSE06. The overlap is 1 − Σ|s − s′|/Σ(|s| + |s′|) over all atoms, and is 1 where their spins are the same. The counts and the mean are over the shells above that have a principal value of 5 MHz or more in HSE06, and the mean is of the changes' sizes, in the principal value whose axis lies nearest to that of HSE06's largest.", "DD-PBE0": {"overlap_of_the_atoms'_spins": 0.98, "shells_with_the_same_sign_of_a": "4 of 4", "same_strongest_shell": true, "mean_change_in_the_largest_principal_value_percent": 9}, "r²SCAN": {"overlap_of_the_atoms'_spins": 0.98, "shells_with_the_same_sign_of_a": "4 of 4", "same_strongest_shell": true, "mean_change_in_the_largest_principal_value_percent": 8}, "PBEsol": {"overlap_of_the_atoms'_spins": 0.96, "shells_with_the_same_sign_of_a": "4 of 4", "same_strongest_shell": true, "mean_change_in_the_largest_principal_value_percent": 17}}, "host_crystal": {"space_group": "P3_221", "primitive_cell_Å": ["4.9192 0.0000 0.0000", "-2.4596 4.2602 0.0000", "0.0000 0.0000 5.4160"], "supercell_matrix": [[-2, 1, 0], [-2, -3, 0], [2, 1, 2]], "nearest_image_Å": 13}, "run_times": ["a rough start in PBEsol or PBEsol+U, an HSE06 relaxation, and the couplings in HSE06 and then in the three other methods, in VASP (144 atoms): 8,866 s on 16 vCPUs (AMD EPYC)."]}